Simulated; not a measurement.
{"formula": "GaH4Br", "space_group": "P1", "property": "relaxed structure and formation energy", "method": {"name": "r²SCAN+rVV10", "program": "dft", "known_error": "On molecular and organic crystals with hydrogen in our tests, none with a Hubbard U, it put 14 formation energies 0.1 eV per atom below their measured enthalpies, and made volumes 5% too small, on average. Its competing phases and elements may have used any of our builds. Put on one zero, their energies agreed within 0.13 meV per atom in nine of ten, but about one magnetic run in fifty ended in another state."}, "notes": ["DFT took every step of the relaxation. No distortion of lower symmetry was looked for, except any that an order of spins or orbitals brings, so the crystal may be unstable against one.", "The hull is built from a list of measured and predicted phases of these elements, in the same method. Most of those were relaxed by a learned potential and then loosely by DFT, which in a few left the potential's cell as it was.", "The formation energy leaves out zero-point energy, which matters with so much hydrogen.", "A label such as H1 counts that element's sites, in the structure's order.", "The formation energy is relative to α-Ga, H₂ molecules and solid Br₂.", "Our list of phases has no other structure of this formula, so none was compared.", "The gap in r²SCAN+rVV10 is typically 20 to 30% too narrow, by our tests."], "caution": "Some of these results are doubtful; see the notes after them.", "values": {"formation_energy_eV_per_atom": -0.124, "energy_above_hull_meV_per_atom": 89, "cohesive_energy_eV_per_atom": 2.43, "band_gap_eV": 3.16, "gap_is_direct": false, "least_direct_gap_eV": 3.63, "density_g_per_cm3": 2.45, "volume_Å3_per_atom": 17.36, "magnetic_order": "none", "dimensions_of_bonding": 1, "is_polar": true, "nearest_neighbours_Å": {"H–H": 0.74, "Ga–Br": 2.76}, "neighbours": {"Ga": "4 Br (2 at 2.76 to 2.77 and 2 at 3.24 to 3.26 Å, the nearest two 86° apart) [GaBr₄, all to one side, with angles of 71 to 128°]", "H1": "1 H at 0.74 Å", "H2": "1 H at 0.74 Å", "H3": "1 H at 0.75 Å", "H4": "1 H at 0.75 Å", "Br": "4 Ga (2 at 2.76 to 2.77 and 2 at 3.24 to 3.26 Å, the nearest two 86° apart)"}, "shortest_distances_of_other_pairs_Å": {"Ga–Ga": 3.77}, "lowest_mixture_of_other_formulas": [{"formula": "H2", "space_group": "I4/mmm", "share_of_atoms": 0.667, "formation_energy_eV_per_atom": -0.004, "structure_is_from": "the Materials Project"}, {"formula": "GaBr2", "space_group": "C2/m", "share_of_atoms": 0.25, "formation_energy_eV_per_atom": -0.838, "structure_is_from": "Alexandria"}, {"formula": "Ga", "share_of_atoms": 0.083}], "energy_above_that_mixture_meV_per_atom": 89}, "structure": {"cell": {"a": 3.874, "b": 3.775, "c": 7.128, "alpha": 90.23, "beta": 91.95, "gamma": 89.9}, "sites": [["Ga", "1a", 0, 0, 0], ["H", "1a", -0.001, 0.0721, 0.5127], ["H", "1a", 0.1368, 0.9352, 0.5066], ["H", "1a", 0.5824, 0.5158, 0.3736], ["H", "1a", 0.5235, 0.4991, 0.2731], ["Br", "1a", 0.5867, 0.5023, 0.82]], "relaxed_in": "r²SCAN+rVV10", "before_relaxation": {"source": "a calculated one from the Alexandria database", "space_group": "P1", "cell": {"a": 4.038, "b": 4.131, "c": 6.749, "alpha": 89.79, "beta": 74.48, "gamma": 89.71}, "sites": [["Ga", "1a", 0, 0, 0], ["H", "1a", 0.1822, 0.0677, 0.4986], ["H", "1a", 0.2843, 0.917, 0.5047], ["H", "1a", 0.7681, 0.4961, 0.4342], ["H", "1a", 0.8037, 0.4971, 0.3184], ["Br", "1a", 0.5544, 0.4993, 0.8747]]}}, "notes_on_the_results": {"notes": ["The crystal's relaxation moved far from the starting structure.", "Through its 4 Br, Ga shares edges with 4 Ga, and corners with 4 Ga (Ga–Br–Ga 128°).", "The strongest bonds, judged by their lengths, form chains and separate H₂ groups, and the shortest contact between those is H–H at 2.51 Å. That joins two of one kind of part, and not parts of different kinds. Between atoms other than H it is Ga–Br at 3.24 Å.", "No moments survive from a start with parallel spins.", "The band gap is indirect, from a point near k = (0.17, 0.16, −0.03) to a point near k = (0.32, −0.49, 0.02). The least direct gap lies at a point near k = (0.04, −0.07, 0). Here k is in the reciprocal axes of the conventional cell."]}, "run_times": {"relaxation_and_ground_state": ["The learned potential PET-MAD, first guess at the structure, which DFT may not use (6 atoms): 9 s on 4 vCPUs (AMD EPYC).", "r²SCAN+rVV10 single point, 2 runs (6 atoms, 90 k-points, spin-polarised): 16 to 18 s each on 4 vCPUs (Intel Xeon).", "r²SCAN+rVV10 relaxation, 5 runs (6 atoms): from 8 s (90 k-points, 2 steps) to 14 s (90 k-points, 8 steps) on 16 vCPUs (Intel Xeon), summing to 59 s.", "r²SCAN+rVV10 relaxation, 2 runs (6 atoms, 60 k-points): 17 s (11 steps) and 28 s (7 steps) on 4 vCPUs (Intel Xeon).", "r²SCAN+rVV10 single point with band energies (6 atoms, 90 k-points, bands at 294 k-points): 5 s on 16 vCPUs (Intel Xeon).", "r²SCAN+rVV10 single point with band energies, 2 runs (6 atoms, 90 k-points): 10 s (bands at 60 k-points) and 13 s (bands at 111 k-points) on 4 vCPUs (Intel Xeon).", "Together these used 24 vCPU-minutes."]}}